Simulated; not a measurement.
{"material": "amorphous As₂₀In₁₈Se₆₂", "family": "infrared chalcogenide glasses", "design": {"base": "Se", "second": "As", "second_percent": 20, "third": "In", "third_percent": 18, "fourth": null, "fourth_percent": 0}, "nominal_atomic_percent": {"As": 20.0, "In": 18.0, "Se": 62.0}, "method": "One cell of this glass. A learned potential (a NEP) made a melt of about 100 atoms at 1400 K. The DFT code then cooled it on r²SCAN+rVV10's own forces, from 1200 to 300 K at 14 K/ps under 0.3 GPa, at Γ, with large-core PAW datasets, a cutoff of 300 eV, a smearing of 0.15 eV, steps of 10 fs and a loose convergence of the electrons. It then relaxed the atoms and the volume at 0 K, with its usual datasets. One cell's values scatter about the glass's. The load was chosen to bring six trial glasses near their measured densities when a learned potential cooled them. So fast a quench leaves more disorder than a real glass has, and the composition may really crystallise or unmix. The DFT code calculated the cells in r²SCAN+rVV10 at Γ, without spin. A cell counts as relaxed if no force is over 0.15 eV/Å. A learned potential proposes how the ions follow a strain or a field, and directions in which it slides are pinned. That can leave one cell's modulus a fifth too high. The moduli are Voigt's averages, an upper bound. Neighbours are counted within 0.4 Å of the sum of their covalent radii but not across four-membered rings, and their means are over the atoms. The mean bond length averages each kind of bond's median. The formation energy is from the elements' crystals, in the same build and at the same cutoff but on their own k-meshes, with no correction. The electrons' responses are plain r²SCAN's. ε∞ and the Born charges are by perturbation theory, on a shifted 2×2×2 mesh. The spectrum is the DFT code's, of independent electrons on a 2×2×2 mesh, with the empty bands raised by HSE06's shift. Tauc's line is fitted where α is 100,000 to 400,000 per cm. The index is at 1550 nm, from that spectrum alone. The index leaves out the defects' absorption, below the Tauc gap or under 0.25 eV in r²SCAN. From that cut up to the foot of the range of Tauc's fit, or to 0.2 eV above the cut if that is higher, ε₂ is capped by a curve of Tauc's form, (1 − cut/E)², which is scaled to meet the spectrum there, so that ε₂ falls to zero with no step. That shape is a choice. The cut, and the share of ε₂ that the cap keeps, are the whole glass's. A nearly gapless cell's index can be a fifth from the others'. In plain r²SCAN this cell's gap is 1.35 eV at Γ, but 1.26 eV on the spectrum's mesh, so a gap at Γ overstates its band gap.", "check_against_measurements": "None of these values has been checked against measurements.", "atoms_in_the_cell": {"As": 20, "In": 18, "Se": 62}, "density_g_per_cm3": 4.763, "youngs_modulus_gpa": null, "mean_coordination": 2.82, "mean_bond_length_angstrom": 2.531, "formation_energy_ev_per_atom": -0.26, "static_dielectric_constant": 13.019, "refractive_index": 2.712, "tauc_gap_ev": 1.604, "bulk_modulus_gpa": null, "shear_modulus_gpa": null, "electronic_dielectric_constant": 7.615, "hse06_gap_between_levels_at_gamma_ev": 1.853, "failures": [], "structure_relaxed_by_dft": {"cubic_cell_side_angstrom": 14.342, "positions_angstrom": {"As": [[1.686, 5.214, 11.521], [11.431, 0.516, 6.321], [3.417, 13.575, 8.967], [8.838, 4.188, 1.438], [11.848, 4.845, 14.088], [5.026, 10.043, 5.991], [8.223, 12.804, 9.841], [3.345, 2.527, 10.253], [0.35, 4.919, 4.938], [3.34, 6.509, 0.555], [4.554, 6.108, 5.432], [0.284, 10.093, 10.997], [0.776, 12.534, 2.773], [5.748, 0.021, 8.386], [9.585, 5.578, 7.978], [2.764, 10.396, 7.049], [3.017, 0.793, 12.004], [3.967, 0.104, 2.079], [6.265, 5.499, 2.353], [0.558, 5.332, 7.395]], "In": [[11.747, 9.924, 3.028], [11.471, 12.149, 8.738], [12.323, 6.427, 2.801], [7.1, 0.736, 4.183], [6.444, 3.236, 7.56], [8.95, 8.743, 9.383], [3.521, 7.136, 8.61], [6.425, 8.049, 13.023], [8.507, 8.375, 1.806], [13.783, 11.841, 5.756], [13.102, 12.787, 12.329], [10.065, 3.901, 11.207], [12.013, 8.198, 6.987], [0.525, 9.1, 0.827], [12.699, 2.688, 2.847], [9.585, 0.0, 11.573], [5.614, 10.588, 9.762], [7.905, 11.516, 13.713]], "Se": [[8.83, 9.001, 13.585], [6.459, 12.392, 11.455], [5.99, 7.86, 2.23], [10.838, 2.844, 0.828], [13.755, 4.908, 1.178], [13.109, 8.232, 4.587], [6.971, 12.589, 3.575], [5.3, 1.956, 2.797], [2.36, 4.553, 13.713], [10.276, 12.766, 6.513], [4.416, 1.786, 13.662], [1.516, 8.648, 12.713], [4.635, 9.848, 13.498], [13.289, 10.418, 7.919], [6.575, 8.26, 10.321], [8.828, 5.526, 13.694], [8.735, 1.773, 8.015], [3.735, 6.372, 11.055], [1.55, 7.465, 6.979], [5.822, 11.027, 0.844], [9.787, 10.995, 10.486], [3.995, 4.632, 7.225], [10.459, 3.245, 8.585], [1.177, 11.584, 0.669], [7.333, 5.391, 8.621], [5.568, 7.85, 6.943], [0.026, 6.95, 12.054], [12.726, 14.296, 0.042], [9.281, 10.087, 3.516], [4.616, 12.732, 3.637], [13.721, 14.274, 6.581], [9.48, 8.669, 6.889], [3.972, 4.838, 2.174], [2.26, 1.294, 8.551], [2.756, 12.796, 6.818], [12.569, 3.928, 12.048], [6.496, 11.266, 7.395], [9.637, 6.081, 2.806], [10.247, 6.514, 10.145], [8.459, 2.225, 12.16], [0.83, 1.78, 12.33], [0.86, 2.021, 3.003], [1.117, 12.278, 11.347], [0.561, 0.853, 0.146], [12.667, 12.346, 3.33], [12.301, 8.51, 0.925], [5.132, 13.926, 0.016], [10.888, 0.69, 3.844], [12.291, 4.408, 4.81], [9.186, 2.32, 4.185], [6.527, 5.446, 13.126], [9.747, 13.224, 13.935], [6.628, 5.096, 4.767], [11.979, 14.189, 10.329], [12.534, 10.253, 12.108], [3.132, 9.939, 9.376], [5.695, 1.937, 9.903], [12.836, 6.098, 8.297], [1.394, 10.81, 4.336], [1.249, 2.74, 5.218], [5.357, 1.16, 6.267], [1.84, 7.4, 2.212]]}}, "notes_on_the_results": {"why_null": "Values of youngs_modulus_gpa, bulk_modulus_gpa and shear_modulus_gpa that aren't known to be sound are left out."}, "run_times": ["melt and quench on a learned NEP in LAMMPS, and an anneal on PET-MAD-S 1.6, of which only 4 hot melts are used here, 6 runs (100 atoms): 1,077 to 1,555 s each on 4 vCPUs (AMD EPYC).", "r²SCAN+rVV10 dynamics in the DFT code, for one of a quench's four stages, 16 runs (100 atoms): 161 to 326 s each on one H100.", "r²SCAN+rVV10 relaxation, 4 runs (100 atoms): 87 to 115 s each on 8 vCPUs (AMD EPYC).", "r²SCAN optical spectrum and HSE06 levels in the DFT code, 4 runs (100 atoms): 130 to 312 s each on 16 vCPUs (AMD EPYC, Intel Xeon).", "r²SCAN+rVV10 elastic constants in the DFT code, with the ions' moves proposed by the learned potential PET-MAD-S 1.6, 4 runs (100 atoms): 164 to 298 s each on 16 vCPUs (AMD EPYC).", "r²SCAN response to a field in the DFT code, 4 runs (100 atoms): 20 to 25 s each on one H100.", "r²SCAN+rVV10 force constants in the DFT code, along moves proposed by the learned potential PET-MAD-S 1.6, 4 runs (100 atoms): 117 to 260 s each on 16 vCPUs (AMD EPYC, Intel Xeon)."]}